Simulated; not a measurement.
{"formula": "ScAlCr2S6", "space_group": "R3", "property": "band gap", "method": {"name": "HSE06, without phonons or spin–orbit coupling", "program": "dft", "known_error": "In our tests on 44 magnetic insulators of 3d metals, HSE06 missed the measured gap, mostly an edge of absorption, by 0.7 eV on average, and was usually too wide."}, "notes": ["The least direct gap is taken within one spin.", "HSE06 can open a false gap in a magnetic chalcogenide, pnictide or intermetallic compound of V, Cr, Fe, Co or Ni that is really a metal, or make a real gap far too wide: in one of our tests three times the measured one.", "Coordinates of k are in the reciprocal axes of the conventional cell.", "The remaining notes are on the crystal's structure and ground state.", "r²SCAN can choose the wrong magnetic order, or give one to a crystal that really has none."], "values": {"band_gap_eV": 1.56, "gap_type": "indirect", "valence_top_at": "Γ", "conduction_bottom_at": "zone-boundary point k = (0, 0.5, 1)", "least_direct_gap_eV": 1.96, "least_direct_gap_at": "Γ"}, "structure": {"cell": {"a": 6.132, "c": 16.691}, "sites": [["Sc", "3a", 0, 0, 0], ["Al", "3a", 0, 0, 0.4987], ["Cr", "3a", 0, 0, 0.3075], ["Cr", "3a", 0, 0, 0.8091], ["S", "9b", 0.003, 0.3189, 0.8997], ["S", "9b", 0.0173, 0.7076, 0.4049]], "relaxed_in": "r²SCAN", "starting_structure": "a calculated one from the Alexandria database"}, "ground_state": {"method": "r²SCAN", "program": "dft", "energy_above_hull_meV_per_atom": 68, "band_gap_eV": 1.02, "magnetic_order": "ferromagnetic"}, "notes_on_the_results": {"notes": ["Both edges belong to the majority spin."]}, "run_times": {"this_property": ["HSE06 single point with band energies (10 atoms, 50 k-points, bands at 2 k-points, spin-polarised): 43 s on 16 vCPUs (AMD EPYC)."]}}